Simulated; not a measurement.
{"material": "amorphous Nb₃₅Ti₇Te₅₈ oxide", "nominal_atomic_percent": {"Nb": 11.02, "O": 68.5, "Te": 18.27, "Ti": 2.2}, "how_its_cells_were_made": "The learned potential PET-MAD-S 1.6 cooled 6 melts of about 100 atoms (starting temperature 3100 to 3800 K) at 69 to 83 K/ps, with its pressure corrected to DFT's, to 45% of their starting temperature, and then to 300 K in a few ps. VASP, in r²SCAN+rVV10 without spin, then relaxed each glass's atoms and volume at 0 K. Springs kept the hot anions from pairing. So fast a quench leaves more disorder than a real glass has, and the composition may really crystallise or unmix.", "cell": "Number 1 of 6. One cell's values scatter about the glass's.", "atoms_in_the_cell": {"Nb": 12, "O": 70, "Te": 18, "Ti": 2}, "structure": {"method": "A learned potential's quench, last relaxed in r²SCAN+rVV10 by our DFT code.", "cubic_cell_side_angstrom": 11.478, "positions_angstrom": {"Nb": [[0.7, 1.56, 0.24], [5.98, 10.42, 7.08], [0.71, 5.18, 1.85], [8.31, 7.42, 2.7], [8.49, 5.58, 6.47], [8.43, 1.0, 0.74], [0.55, 6.81, 6.63], [2.2, 2.77, 8.62], [0.65, 1.29, 4.0], [0.7, 5.1, 10.23], [5.82, 1.89, 9.14], [10.77, 3.47, 6.75]], "O": [[6.83, 8.29, 3.02], [2.12, 2.01, 7.01], [8.14, 3.05, 1.13], [2.54, 1.87, 4.17], [10.45, 5.84, 7.38], [8.02, 5.56, 2.26], [8.67, 8.17, 0.97], [11.14, 7.36, 5.21], [4.69, 10.21, 1.46], [6.85, 3.58, 9.27], [3.76, 10.85, 3.9], [2.59, 4.45, 9.94], [0.58, 3.75, 0.09], [3.3, 4.45, 7.45], [0.56, 1.77, 2.21], [8.2, 5.82, 8.53], [10.51, 4.24, 1.96], [1.28, 4.57, 3.57], [4.06, 2.46, 9.14], [11.04, 6.61, 2.57], [0.86, 9.02, 10.14], [1.78, 8.47, 6.66], [2.68, 1.96, 0.74], [10.49, 5.93, 10.05], [8.1, 10.74, 10.99], [7.55, 1.68, 10.62], [5.97, 8.97, 8.81], [1.37, 1.64, 9.87], [10.27, 10.84, 8.96], [9.6, 4.54, 5.39], [0.11, 8.96, 1.37], [8.26, 6.87, 4.83], [9.53, 10.86, 1.48], [5.09, 1.25, 11.1], [8.44, 8.11, 9.87], [5.88, 2.32, 7.21], [10.99, 11.18, 3.8], [2.12, 6.98, 2.55], [2.85, 4.71, 1.47], [1.64, 6.39, 8.64], [1.15, 11.19, 0.34], [9.73, 8.69, 3.37], [3.54, 9.94, 10.5], [11.07, 8.14, 8.02], [10.34, 1.47, 11.46], [8.98, 3.72, 7.51], [1.06, 6.24, 0.22], [0.41, 3.82, 8.57], [11.28, 2.55, 4.98], [1.51, 11.3, 5.24], [5.71, 0.08, 8.65], [4.03, 9.9, 6.82], [10.66, 1.75, 7.39], [5.81, 8.29, 11.33], [8.54, 7.6, 7.14], [0.77, 4.75, 6.17], [6.33, 8.73, 5.94], [5.92, 0.09, 5.75], [8.22, 1.37, 8.29], [9.05, 0.71, 5.48], [10.65, 10.38, 6.55], [6.73, 4.89, 6.28], [4.73, 1.42, 2.53], [4.07, 5.37, 3.91], [4.18, 7.15, 7.34], [6.99, 2.7, 4.47], [9.18, 1.48, 2.73], [2.27, 6.42, 5.51], [6.91, 0.39, 1.61], [7.97, 10.3, 7.17]], "Te": [[9.11, 11.38, 3.77], [8.8, 3.82, 2.72], [2.45, 4.56, 5.08], [3.76, 6.16, 2.23], [4.42, 2.44, 0.91], [3.47, 5.83, 8.7], [5.29, 10.22, 11.03], [9.51, 9.6, 0.01], [3.52, 8.25, 5.95], [8.2, 8.74, 5.7], [8.63, 2.9, 9.35], [1.76, 9.38, 0.21], [5.76, 3.34, 5.63], [0.11, 8.34, 3.22], [5.5, 11.16, 2.91], [0.25, 9.98, 8.12], [3.24, 0.51, 5.38], [6.62, 7.53, 9.74]], "Ti": [[9.42, 0.2, 7.27], [9.6, 6.93, 8.82]]}}, "density": {"method": "The volume that VASP's r²SCAN+rVV10 gave after the learned potential's quench.", "known_error": "It was 4% from the measured density (root mean square) in 45 oxide glasses and dense films.", "g_per_cm3": 5.08}, "thermal_conductivity": {"method": "Calculated by the harmonic theory of Allen and Feldman, in r²SCAN+rVV10 without spin, by our plane-wave PAW DFT code. That relaxed the cell's atoms again at its volume, to 0.003 eV/Å, and found its force constants by perturbation theory, at 500 eV and Γ. They were interpolated to 4×4×4 wavevectors, with the long-ranged forces of the Born charges. A mode's diffusivity sums its couplings to the others by the heat flux, and we gave that sum's delta function a Gaussian's standard deviation of 1 meV, which is four spacings of the lower half of the modes. The modes have Bose–Einstein statistics, and the structure is frozen at every temperature. Anharmonicity, the long free paths of sound waves, any electrons' heat and a film's interfaces are left out.", "known_error": "It usually reads low, and it failed its check on films. For about 55 bulk oxide glasses at room temperature, it gave a median 0.8 of the measured value, and 0.65 to 1.1 for eight in ten. About a quarter of those were measured as diffusivities, which we multiplied by our own heat capacities. For 19 oxide and nitride films the median was 0.8 too, but that range was 0.5 to 1.6, and it predicted the changes between one laboratory's films no better than assuming none. In–Zn and In–Ga–Zn oxides read 0.45 to 0.75, and no oxide of Hf or Zr could be checked. Other temperatures are nearly unchecked, and the cold values can be much lower still, as Si₃N₄'s was at 100 K.", "cautions": ["Some of these results are doubtful; see the notes after them."], "at_300_k_w_per_m_k": 0.591, "along_x_y_and_z_at_300_k_w_per_m_k": [0.57, 0.565, 0.638], "by_temperature_w_per_m_k": {"100 K": 0.317, "150 K": 0.424, "200 K": 0.499, "250 K": 0.552, "300 K": 0.591, "400 K": 0.641, "500 K": 0.669, "600 K": 0.687}, "notes_on_the_results": {"cautions": ["In this cell, some interpolated modes away from Γ are imaginary, and are left out."]}}, "dielectric_response": {"method": "Perturbation theory in r²SCAN+rVV10 by our DFT code, on a shifted 2×2×2 mesh, with the ions' part from the harmonic modes at Γ. One soft mode can dominate that part in a cell.", "known_error": "These weren't themselves checked against measurements. In 356 oxide cells both constants were a median 2% above those of a method in VASP, whose static constant erred by about 25% against measured oxides. That one was 1.6 to 1.8 times too high for five of nine films with much La or Zr, and only 0.4 to 0.6 of the four highest measured constants, those of Nb₂O₅, SrTa₂O₆, LaLuO₃ and a bismuth borate.", "electronic_dielectric_constant": 4.72, "static_dielectric_constant": 25.6, "mean_born_charges_e": {"Nb": 6.25, "O": -2.33, "Te": 4.3, "Ti": 5.48}}, "run_times": ["r²SCAN+rVV10 relaxation, perturbation theory with a field and Allen–Feldman sums in our DFT code (102 atoms): 739 s on 16 vCPUs (AMD EPYC)."]}